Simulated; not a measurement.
{"formula": "Cs2TlGa3F12", "space_group": "R-3m", "property": "relaxed structure and formation energy", "method": {"name": "r²SCAN", "program": "our DFT code", "known_error": "On oxides and halides in our tests, it missed measured formation enthalpies by 0.07 eV per atom and volumes by 1% on average. Its competing phases and elements may have used any of our builds. Put on one zero, their energies agreed within 0.13 meV per atom in nine of ten, but about one magnetic run in fifty ended in another state."}, "notes": ["A learned potential took the relaxation's first steps, and DFT finished it. No distortion of lower symmetry was looked for, except any that an order of spins or orbitals brings, so the crystal may be unstable against one.", "The values with spin–orbit coupling rest on a further run, with no atom moved. All the others leave it out. In our tests on six compounds, our DFT code and VASP differed by 0.01 eV per atom on average in the coupling's effect on the formation energy.", "The hull is built from a list of measured and predicted phases of these elements, in the same method. Most of those were relaxed by a learned potential and then loosely by DFT, which in a few left the potential's cell as it was.", "Without spin–orbit coupling, which lowers free atoms of Tl, Pb, Bi and Po, the cohesive energy is too high.", "A label such as F1 counts that element's sites, in the structure's order.", "The formation energy is relative to bcc Cs, hcp Tl, α-Ga and F₂ molecules.", "Our list of phases has no other structure of this formula, so none was compared.", "Without spin–orbit coupling, the gap in r²SCAN of a halide of Tl or Pb is typically about 10% too narrow.", "With spin–orbit coupling a gap in r²SCAN is usually too narrow, so it needn't be nearer the real one than the gap without."], "values": {"formation_energy_eV_per_atom": -2.901, "energy_above_hull_meV_per_atom": 0, "cohesive_energy_eV_per_atom": 4.15, "band_gap_eV": 5.31, "gap_is_direct": false, "least_direct_gap_eV": 5.41, "density_g_per_cm3": 5.08, "volume_Å3_per_atom": 16.49, "magnetic_order": "none", "formation_energy_with_spin_orbit_eV_per_atom": -2.89, "band_gap_with_spin_orbit_eV": 5.2, "least_direct_gap_with_spin_orbit_eV": 5.3, "dimensions_of_bonding": 3, "is_polar": false, "nearest_neighbours_Å": {"Ga–F": 1.82, "Tl–F": 2.75, "Cs–F": 2.97}, "neighbours": {"Cs": "15 F at 2.97 to 3.71 Å", "Tl": "6 F at 2.75 Å [TlF₆ octahedron, angles 82 to 98°]", "Ga": "6 F (2 at 1.82 and 4 at 1.94 Å) [GaF₆ octahedron]", "F1": "2 Ga at 1.94 Å (144° apart) and 2 Cs at 3.28 and 3.58 Å", "F2": "1 Ga at 1.82 Å, 1 Tl at 2.75 Å and 3 Cs (1 at 2.97 and 2 at 3.71 Å)"}, "shortest_distances_of_other_pairs_Å": {"Ga–Ga": 3.68, "Tl–Ga": 3.81}, "lowest_mixture_of_other_formulas": [{"formula": "CsGaF4", "space_group": "Pmmn", "share_of_atoms": 0.667, "formation_energy_eV_per_atom": -3.028, "structure_is_by_analogy": true}, {"formula": "TlGaF4", "space_group": "C2/c", "share_of_atoms": 0.333, "formation_energy_eV_per_atom": -2.636, "structure_is_by_analogy": true}], "energy_above_that_mixture_meV_per_atom": -4}, "structure": {"cell": {"a": 7.369, "c": 18.931}, "sites": [["Cs", "6c", 0, 0, 0.3848], ["Tl", "3a", 0, 0, 0], ["Ga", "9d", 0.5, 0, 0.5], ["F", "18h", 0.1269, 0.8731, 0.1542], ["F", "18h", 0.1454, 0.8546, 0.738]], "relaxed_in": "r²SCAN", "before_relaxation": {"source": "a calculated one from the Alexandria database", "space_group": "R-3m", "cell": {"a": 7.522, "c": 19.235}, "sites": [["Cs", "6c", 0, 0, 0.3828], ["Tl", "3a", 0, 0, 0], ["Ga", "9d", 0.5, 0, 0.5], ["F", "18h", 0.1272, 0.8728, 0.1548], ["F", "18h", 0.1471, 0.8529, 0.738]]}}, "notes_on_the_results": {"notes": ["Through its 6 F, Tl shares corners with 6 Ga. Through its 6 F, Ga shares corners with 2 Tl and 4 Ga (Ga–F–Ga 144°). That count leaves out Cs.", "The relaxed crystal is itself among the listed phases, one from Alexandria.", "No moments survive from a start with parallel spins.", "The band gap is indirect, from a point near k = (0.28, 0.39, 0.56) to the zone-boundary point k = (0, 0, 1.5). The least direct gap lies at the zone-boundary point k = (0, 0, 1.5). Here k is in the reciprocal axes of the conventional cell."]}, "run_times": {"relaxation_and_ground_state": ["The learned potential PET-MAD, first guess at the structure, which DFT may not use (18 atoms): 13 s on 4 vCPUs (Intel Xeon).", "Our DFT code, r²SCAN single point, 2 runs (18 atoms, 3×3×3 k-mesh): 7 s and 9 s (spin-polarised) on 4 vCPUs.", "Our DFT code, r²SCAN relaxation (18 atoms, 3×3×3 k-mesh, 7 steps): 13 s on 4 vCPUs (AMD EPYC).", "Our DFT code, r²SCAN relaxation (18 atoms, 5×5×5 k-mesh, 2 steps): 8 s on 16 vCPUs (Intel Xeon).", "Our DFT code, r²SCAN single point with band energies, 2 runs (18 atoms, 3×3×3 k-mesh): 12 s (bands at 34 k-points) and 13 s (bands at 19 k-points) on 4 vCPUs.", "Our DFT code, r²SCAN+SOC single point with band energies, 2 runs (18 atoms, 3×3×3 k-mesh): 9 s (bands at 10 k-points) and 15 s (with a search for the band edges over many further k-points) on 16 vCPUs.", "Together these used 13 vCPU-minutes."]}}